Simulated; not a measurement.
{"formula": "AuNb2S4", "space_group": "P3m1", "property": "one free layer's structure and bands, and the energy to peel it off the crystal", "method": {"name": "r²SCAN+rVV10", "program": "dft", "known_error": "In our tests its exfoliation energies lay within the wide scatter of measurements for three crystals and 35% under the one measurement for a fourth, and of gapless layers only graphene has been compared, whose work function it put 0.3 eV too low."}, "notes": ["The layer is polar, so its work functions are for its lower face and then its upper one, by the heights in its structure.", "The layer's values leave out spin–orbit coupling.", "The shortest contact between the crystal's layers is S–S.", "The layer was relaxed with about 14 Å of vacuum between its images, keeping its symmetry, and wasn't tested for distortions or unstable vibrations. Its cell is converged to about 0.3% by its stress, with any steps made between relaxations in fixed cells.", "The space group and the ground state are the bulk crystal's, as are the sizes of the errors in the later notes, though their warnings about the method hold for the layer too."], "caution": "Some of these results are doubtful; see the notes after them.", "structure": {"free_layer": {"layer_group_in_its_standard_setting": "p3m1", "cell": {"a": 3.372, "b": 3.372, "gamma": 120.0}, "columns": ["element", "x", "y", "height_Å"], "atoms": [["Au", 0.3333, 0.6667, 0.207], ["Nb", 0.0, 0.0, -3.644], ["Nb", 0.3333, 0.6667, 3.631], ["S", 0.3333, 0.6667, -5.142], ["S", 0.3333, 0.6667, -2.1], ["S", 0.0, 0.0, 2.076], ["S", 0.0, 0.0, 5.142]], "relaxed_in": "r²SCAN+rVV10"}, "bulk_crystal": {"cell": {"a": 3.372, "c": 13.306}, "sites": [["Au", "1a", 0, 0, 0], ["Nb", "1a", 0, 0, 0.2578], ["Nb", "1b", "1/3", "2/3", 0.7106], ["S", "1a", 0, 0, 0.5978], ["S", "1a", 0, 0, 0.8266], ["S", "1b", "1/3", "2/3", 0.1409], ["S", "1b", "1/3", "2/3", 0.3716]], "relaxed_in": "r²SCAN+rVV10", "starting_structure": "a guess, made by putting other elements into another crystal's structure, and relaxing or resizing it with learned potentials"}}, "values": {"exfoliation_energy_meV_per_Å2": 25.2, "exfoliation_energy_meV_per_atom": 35, "exfoliation_energy_from_a_better_stacking_meV_per_Å2": 27.4, "layer_band_gap_eV": 0.0, "layer_states_at_fermi_level_per_eV_per_atom": 0.36, "layer_work_function_eV": [5.92, 6.02], "layer_step_in_vacuum_level_eV": 0.1, "layer_magnetic_order": "none", "layer_thickness_between_outermost_nuclei_Å": 10.28, "layer_strain_when_freed_percent": 0.0, "layer_spacing_in_the_crystal_Å": 13.31, "shortest_contact_between_layers_Å": 3.58}, "ground_state": {"method": "r²SCAN+rVV10", "program": "dft", "energy_above_hull_meV_per_atom": 90, "magnetic_order": "none"}, "notes_on_the_results": {"notes": ["By an estimate from runs of rigid layers, the crystal would gain 2.2 meV/Å² by sliding its layers to another stacking."]}, "run_times": {"this_property": ["r²SCAN+rVV10 single point, 7 runs (7 atoms): from 7 s to 28 s (both of those: 1,445 k-points) on 16 vCPUs, summing to 92 s.", "r²SCAN+rVV10 single point, 2 runs (7 atoms, 289 k-points, cell with vacuum): 10 to 13 s each on 4 vCPUs (Intel Xeon).", "r²SCAN+rVV10 relaxation in a fixed cell, 2 runs (7 atoms, 289 k-points, cell with vacuum): 6 s (5 steps) and 8 s (4 steps) on 16 vCPUs (AMD EPYC).", "r²SCAN+rVV10 single point with band energies (7 atoms, 289 k-points, bands at 141 k-points, cell with vacuum): 16 s on 16 vCPUs (Intel Xeon).", "Together these used 34 vCPU-minutes."]}}